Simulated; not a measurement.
{"formula": "CaCuZnGe2", "space_group": "I-4m2", "property": "orbital make-up of the electronic states", "method": {"name": "r²SCAN, with Löwdin's projections of the states", "program": "our DFT code", "known_error": "In our tests on 61 crystals, our DFT code and VASP agreed within 0.05 eV on a centre and 1 point on a share nine times in ten, but another choice of orbitals often changes a share by 10 to 60% of itself, and typically moves a centre by 0.1 eV, or by 0.3 for an early metal's d and 0.7 for a metal's p."}, "notes": ["Our DFT code projects the states on free atoms' orbitals, made orthogonal by Löwdin's method, and our own script averages over energy, so counts and shares are approximate.", "A shell's centre is the mean energy of the middle 80% of its filled states, over all its element's atoms, and its marks are the means around their 10% and 90% points. Its count includes its share of the bonds, so a formally empty shell has one too.", "In our tests against measurement (in arXiv:1505.05245 and arXiv:2007.11150), r²SCAN put the d states of Zn and Cd 1.6 to 3.2 eV too high.", "Energies are from the Fermi level, and states are counted down to −12 eV, or −17 for Zn 3d, Ge 4s and Ge 4p. A shell may have gaps between its marks, so its centre is a mean and needn't be a level. Weight in a distant band can pull a mark far out, and the centre too.", "Densities of states are of both spins, and are converged to about 5%, except beside narrow peaks and in dips. Those at the Fermi level are averaged over about 0.1 eV, so beside a steep edge they take in its tail.", "The rest of the states lies in shells that aren't named, such as most elements' outer s, or in no orbital, as between the atoms. Most metals' empty p shells aren't projected on, so their neighbours' counts and shares take in part of that weight.", "The empty d shell of Ca is projected on for the shares, and not for the counts.", "The d shell of Ca is wide enough to take in part of the neighbours' states, so its weight at the Fermi level can be too high."], "structure": {"cell": {"a": 4.133, "c": 10.55}, "sites": [["Ca", "2a", 0, 0, 0], ["Cu", "2c", 0, 0.5, 0.25], ["Zn", "2d", 0, 0.5, 0.75], ["Ge", "4e", 0, 0, 0.3831]], "relaxed_in": "r²SCAN", "starting_structure": "a calculated one from the Alexandria database"}, "values": {"filled_shells": {"Cu 3d": {"electrons_per_atom": 9.8, "centre_eV": -3.38, "lower_mark_eV": -4.1, "upper_mark_eV": -2.3}, "Zn 3d": {"electrons_per_atom": 10.0, "centre_eV": -7.9, "lower_mark_eV": -8.2, "upper_mark_eV": -7.5}, "Ge 4s": {"electrons_per_atom": 1.6, "centre_eV": -9.14, "lower_mark_eV": -11.1, "upper_mark_eV": -3.5}, "Ge 4p": {"electrons_per_atom": 3.7, "centre_eV": -3.24, "lower_mark_eV": -6.9, "upper_mark_eV": -0.9}}, "states_at_the_fermi_level_per_eV_per_atom": 0.19, "mean_states_per_eV_per_atom_in_ranges_from_the_fermi_level": {"−1.5 to 0 eV": 0.32, "−0.3 to 0 eV": 0.2, "0 to 0.3 eV": 0.19, "0 to 1.5 eV": 0.25}, "shares_at_the_fermi_level_percent": {"Ge 4p": 59, "Ca 3d": 16, "Cu 3d": 10, "Ge 4s": 4, "Zn 3d": 1, "the rest": 10}, "states_at_the_fermi_level_per_eV_per_atom_of_its_element": {"Ca 3d": 0.16, "Cu 3d": 0.094, "Zn 3d": 0.011, "Ge 4s": 0.019, "Ge 4p": 0.28}}, "ground_state": {"method": "r²SCAN", "program": "our DFT code", "energy_above_hull_meV_per_atom": 0, "magnetic_order": "none"}, "notes_on_the_results": {"notes": ["Within 1.5 eV of the Fermi level the density of states, per eV and atom and averaged over about 0.1 eV, is highest (0.50) at the lower end of that range. Within 1.5 eV of the Fermi level it is lowest (0.15) at +0.70 eV."]}, "run_times": {"this_property": ["Our DFT code, r²SCAN single point with density of states, 2 runs (5 atoms, 9×9×9 k-mesh, 17×17×17 k-mesh for the density of states): 47 to 51 s each on 4 vCPUs (AMD EPYC).", "Of these, the runs added for the analysis of the shells (methods run: r²SCAN) used 3.1 vCPU-minutes.", "Of these, the runs added for the analysis of the Fermi level (methods run: r²SCAN) used 3.4 vCPU-minutes.", "A calculation may also rest on runs that weren't added for it."]}}